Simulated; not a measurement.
{"formula": "Gd3Co2Ge4", "space_group": "C2/m", "property": "magnetic ground state among collinear orders", "method": {"name": "r²SCAN", "program": "dft", "known_error": "On metals of V to Ni other than oxides and halides in our tests, it told rightly whether a magnet has a net moment or is an antiferromagnet in 82 of 96, made strong magnets' net moments 14% too large on average, and gave moments to 13 of 22 that have no magnetic order. Its competing phases and elements may have used one too. Put on one zero, their energies agreed within 0.13 meV per atom in nine of ten, but about one magnetic run in fifty ended in another state."}, "notes": ["The moments are spins alone, and a site's is that within a sphere whose radius is about 0.4 of its atom's shortest bond.", "A label such as Gd1 counts that element's sites, in the structure's order.", "r²SCAN puts the magnetic metals Cr, Fe and Co too low in energy beside many of their compounds, so one that has been made can seem unstable, most of all where that element is among its competing phases.", "r²SCAN can give a metal moments that are too large, or that the real one lacks, and can choose the wrong order."], "caution": "Some of these results are doubtful; see the notes after them.", "structure": {"cell": {"a": 10.719, "b": 4.186, "c": 8.094, "beta": 107.59}, "sites": [["Gd", "2a", 0, 0, 0], ["Gd", "4i", 0.3759, 0, 0.3085], ["Co", "4i", 0.3104, 0, 0.6337], ["Ge", "4i", 0.1002, 0, 0.4007], ["Ge", "4i", 0.289, 0, 0.9201]], "relaxed_in": "r²SCAN", "starting_structure": "a calculated one from the Materials Project"}, "values": {"magnetic_order": "antiferromagnetic", "kind_of_order_is_decided_in_this_method": true, "net_moment_μB_per_formula_unit": 0.0, "site_moments_μB": {"Gd1": [7.15, -7.15], "Gd2": [7.09, -7.09], "Co": [1.24, -1.24]}, "list_of_orders": [{"order": "the ground state's order (spins opposed in half of the Co–Co pairs at 3.06 Å, all at 5.13 Å, none of the Gd1–Gd2 pairs at 4.05 Å and all of the Co–Gd2 pairs at 2.94 Å)", "energy_meV_per_magnetic_atom": -22}, {"order": "spins opposed in none of the Co–Co pairs at 3.06 Å, all at 5.13 Å, all of the Gd1–Gd2 pairs at 4.05 Å and none of the Co–Gd2 pairs at 2.94 Å", "energy_meV_per_magnetic_atom": -14.0}, {"order": "spins opposed in half of the Co–Co pairs at 3.06 Å, none at 5.13 Å, all of the Gd1–Gd2 pairs at 4.05 Å and all of the Co–Gd2 pairs at 2.94 Å", "energy_meV_per_magnetic_atom": -13.3}, {"order": "Co opposed to Gd (spins opposed in none of the Co–Co pairs at 3.06 Å, none at 5.13 Å, none of the Gd1–Gd2 pairs at 4.05 Å and all of the Co–Gd2 pairs at 2.94 Å)", "energy_meV_per_magnetic_atom": -13.0}, {"order": "spins opposed in all of the Co–Co pairs at 3.06 Å, none at 5.13 Å, all of the Gd1–Gd2 pairs at 4.05 Å and all of the Co–Gd2 pairs at 2.94 Å", "energy_meV_per_magnetic_atom": -11.9}, {"order": "parallel spins", "energy_meV_per_magnetic_atom": 0}]}, "ground_state": {"method": "r²SCAN", "program": "dft", "energy_above_hull_meV_per_atom": 21}, "notes_on_the_results": {"notes": ["By their coarse meshes of k-points, the list's energies can be several meV off.", "Co spins are opposed in half of the Co–Co pairs at 3.01 Å and in all at 4.19 Å. Gd spins are opposed in all of the Gd2–Gd2 pairs at 3.42 Å and in half of the Gd1–Gd2 pairs at 3.79 Å.", "This is the lowest state found from 30 collinear starts. The list's distances and energies, per Gd or Co atom, are from rougher runs with fewer k-points, on the structure relaxed from parallel spins. With the two compared states relaxed and with the full k-points, this state lies 26 meV per Gd or Co atom below parallel spins. The list leaves out further states, from −13.2 up.", "By our own fit to the orders' energies, the couplings compete. So a non-collinear order, which this search leaves out, may be lower.", "In its magnetic order, a distortion shifts atoms by up to 0.01 Å, which is averaged out in the structure that is given."]}}